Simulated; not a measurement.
{"formula": "ZrMoCr4", "space_group": "F-43m", "property": "altermagnetism and spin splitting", "method": {"name": "r²SCAN", "program": "dft", "known_error": "Its classing of a given order agreed with a second analysis for all 137 antiferromagnets in our tests, so it is as sure as the calculated order and structure."}, "notes": ["The remaining notes are on the crystal's structure and ground state.", "r²SCAN puts the magnetic metals Cr, Fe and Co too low in energy beside many of their compounds, so one that has been made can seem unstable, most of all where that element is among its competing phases.", "r²SCAN can give a metal moments that are too large, or that the real one lacks, and can choose the wrong order."], "caution": "The crystal's structure or ground state is in some doubt; see the notes after the results.", "values": {"is_altermagnet": false, "largest_spin_moment_within_a_sphere_μB": 1.0}, "structure": {"cell": {"a": 6.97}, "sites": [["Zr", "4a", 0, 0, 0], ["Mo", "4c", 0.25, 0.25, 0.25], ["Cr", "16e", 0.6246, 0.6246, 0.6246]], "relaxed_in": "r²SCAN", "starting_structure": "a calculated one from the Alexandria database"}, "ground_state": {"method": "r²SCAN", "program": "dft", "energy_above_hull_meV_per_atom": 277, "magnetic_order": "antiferromagnetic", "kind_of_order_is_decided_in_this_method": false}, "notes_on_the_results": {"notes": ["In the calculated order, spins are opposed in 2/3 of the Cr–Cr pairs at 2.46 Å. The real crystal's pattern can be another.", "It isn't an altermagnet, since a translation takes one spin's atoms to the other's, which makes the two spins' bands the same at every k-point. None of the orders that were searched is one.", "The remaining notes are on the crystal's structure and ground state.", "The magnetic order is undecided, since the lowest states are too close to rank with confidence.", "In its magnetic order, a distortion strains the crystal by up to 1.1%, which is averaged out in the structure that is given."]}}